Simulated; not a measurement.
{"property": "how strain changes a hop's barrier", "host": "zinc-blende AlAs", "formula": "AlAs", "defect": "an interstitial C", "symbol": "C_i", "method": "Plane-wave PAW DFT, in a supercell of 256 sites with one k-point away from Γ, Gaussian smearing of 0.01 eV and no symmetry, at 0 K and without vibrations, dispersion or spin–orbit coupling. The starts are the lowest form and the highest saddle of the lowest path for long-range travel that a search with elastic bands had found in r²SCAN, without strain and with an older build. r²SCAN relaxed the atoms to 0.005 eV/Å without strain, and to 0.01 at each strain of the series. The saddle, to twice those forces, came from a minimum-mode search that tested its curvature and order once but not its ends, and was mostly followed by relaxations across that mode and our own Newton steps along it. HSE06 and PBEsol each moved the atoms again, without strain. Each method has its own lattice and elastic constants, and its cutoff's middle is 450 eV in r²SCAN, 390 eV in HSE06 and 390 eV in PBEsol. Each relaxed cell was searched for lower electronic states. A strained one starts from the unstrained structure and magnetic order, so another form may come lower under strain. Dipoles come from the stress less the perfect supercell's, averaged over the defect's own symmetry. Charged formation energies have Kumagai and Oba's correction, with r²SCAN's static permittivity and its slope in the strain. Their dipoles take the band edge's own slope, in place of the program's estimated offset. A barrier is a plain difference of energies.", "known_error": "This kind missed its check against measurements. The main methods missed five measured migration volumes, all small, by 93% of their mean size on average. Only one was in a host with a gap, germanium, where r²SCAN has the right sign but over twice the size. No saddle's anisotropy was checked. A migration volume can depend on the supercell's size, mostly in oxides and Ge. In r²SCAN a larger supercell changed 13 of 77 migration volumes by over 10% and 0.5 Å³, with a median of 19% among those. Ten of them were among the 32 in oxides, and two among the five in Ge.", "definitions": "Strain and stress are positive in tension. The conventional cell's a lies along x and its b in the plane of x and y, and tensors are listed as xx, yy, zz, yz, xz and xy. The elastic dipole is minus the formation energy's slope in the strain, with the atoms' chemical potentials fixed. The relaxation volume is that energy's slope in the pressure, where 1 Å³ is 6.24 meV/GPa. It's the crystal's change of volume at a fixed number of sites. An atom's listed neighbours are only its nearest, and may leave out bonds that are over about a tenth longer. A charged defect's values depend on where its electrons go, and have the Fermi level tied to the valence band's top unless they name the conduction band. Where a strain splits either edge, dipoles and slopes take its mean. The barrier is the saddle's energy over the lowest form's, which needn't lie beside it, and leaves out the defect's formation. The migration dipole is the saddle's less the mean over the lowest form's orientations, and a positive migration volume means that pressure raises the barrier. Under biaxial strain the crystal is a film on the named plane with a free face, and under uniaxial stress a bar along the named direction with free sides, both by linear elasticity. Slopes are for the printed orientation under each equivalent plane or direction. The series takes at each sign the one that lowers the energy most, as if the defect could turn, and does so for the form and the saddle separately, so it gives the easiest copy of this hop, which needn't be enough for long-range travel. The barrier's slopes hold only while a strain splits the lowest form's orientations by less than kT.", "notes": ["Another saddle on the path lay within 0.15 eV of this one, and could become the highest under strain.", "This charge needn't be the stable one at a given Fermi level."], "host_crystal": {"space_group": "F-43m", "a_b_c_Å": {"r²SCAN": [5.679, 5.679, 5.679], "HSE06": [5.683, 5.683, 5.683], "PBEsol": [5.674, 5.674, 5.674]}, "volume_per_atom_Å3": {"r²SCAN": 22.89, "HSE06": 22.94, "PBEsol": 22.84}, "bulk_modulus_GPa": {"r²SCAN": 76, "HSE06": 76, "PBEsol": 72}, "elastic_constants_in_r²SCAN_GPa": {"C11": 116, "C12": 55, "C44": 58}, "band_gap_eV": {"r²SCAN": 1.81, "HSE06": 2.09, "PBEsol": 1.34}, "gap_under_pressure_meV_per_GPa": {"r²SCAN": -19.6, "HSE06": -21.4, "PBEsol": -23.3}}, "lowest_form": {"charge": -2, "net_spin_μB": 0, "structure_in_r²SCAN": {"point_group_within_0.04_Å": "m", "in_words": "One C has 3 Al at 1.92 to 1.98 Å and 1 As at 2.04 Å, and lies 0.86 Å from a site of As, which in the perfect crystal has 4 neighbours at a mean 2.46 Å. One As lies between the sites, with 1 C at 2.04 Å, 1 Al at 2.28 Å and 2 Al at 2.50 Å. The host's other largest moves are Al by 0.56 Å, Al by 0.39 Å, Al by 0.39 Å and Al by 0.33 Å.", "nearest_atoms_Å": ["As 0.71 -0.71 -0.12", "C -0.71 0.71 0.12", "Al -1.54 1.54 -1.40", "Al 0.88 1.51 1.01", "Al -1.51 -0.88 1.01", "Al 1.53 -1.53 -2.10"]}, "Bader_charges_and_volumes_in_r²SCAN": "C -2.38 e and 21.9 Å³; As -1.11 e and 28.8 Å³; the perfect host's Al +2.11 e and 7.2 Å³; the perfect host's As -2.11 e and 38.6 Å³", "elastic_dipole_eV": {"r²SCAN": [0.3, 0.3, 5.3, 6.1, -6.1, -6.9], "HSE06": [-0.4, -0.4, 4.7, 6.4, -6.4, -6.6], "PBEsol": [-1.5, -1.5, 3.6, 6.2, -6.2, -5.9]}, "relaxation_volume_Å3": {"r²SCAN": 4.1, "HSE06": 2.8, "PBEsol": 0.5}, "relaxation_volume_with_the_Fermi_level_at_the_conduction_band_Å3": {"r²SCAN": 10.4, "HSE06": 9.6, "PBEsol": 8.0}}, "saddle": {"charge": -2, "net_spin_μB": 0, "structure_in_r²SCAN": {"point_group_within_0.04_Å": "1", "in_words": "One C lies between the sites, with 2 Al at 1.86 to 1.91 Å and 1 As at 1.99 Å. The host's other largest moves are Al by 0.42 Å and As by 0.42 Å.", "nearest_atoms_Å": ["C 0.00 0.00 0.00", "Al -1.47 0.07 -1.14", "Al 1.18 0.00 1.50", "As 0.08 -1.94 0.40", "Al 1.16 2.26 -1.05"]}, "Bader_charges_and_volumes_in_r²SCAN": "C -2.08 e and 20.0 Å³", "elastic_dipole_eV": {"r²SCAN": [4.8, 4.6, 4.5, 0.0, 0.9, -1.6], "HSE06": [4.6, 4.7, 4.2, -0.1, 0.8, -1.4], "PBEsol": [3.7, 3.9, 3.0, 0.1, 0.9, -0.9]}, "relaxation_volume_Å3": {"r²SCAN": 9.8, "HSE06": 9.6, "PBEsol": 7.8}, "relaxation_volume_with_the_Fermi_level_at_the_conduction_band_Å3": {"r²SCAN": 16.1, "HSE06": 16.5, "PBEsol": 15.3}}, "hop": {"largest_moves_between_its_ends": "C by (-0.6, -1.1, 0.6) Å, Al by (0.5, 1.0, -0.5) Å and As by (0.6, -0.6, 0.0) Å", "barrier_eV": {"r²SCAN": 0.92, "HSE06": 0.99, "PBEsol": 1.02}, "migration_dipole_eV": {"r²SCAN": [2.9, 2.6, 2.6, 0.0, 0.9, -1.6], "HSE06": [3.3, 3.4, 2.9, -0.1, 0.8, -1.4], "PBEsol": [3.4, 3.7, 2.8, 0.1, 0.9, -0.9]}, "migration_volume_Å3": {"r²SCAN": 5.7, "HSE06": 6.8, "PBEsol": 7.3}, "slopes_of_the_barrier": {"meV_per_%_of_biaxial_strain": {"(0 0 1)": {"r²SCAN": -31, "HSE06": -40, "PBEsol": -43}, "(0 1 0)": {"r²SCAN": -29, "HSE06": -30, "PBEsol": -25}, "(1 0 0)": {"r²SCAN": -25, "HSE06": -32, "PBEsol": -30}}, "meV_per_%_of_strain_under_uniaxial_stress": {"[1 1 0]": {"r²SCAN": 1, "HSE06": -5, "PBEsol": -12}, "[1 -1 0]": {"r²SCAN": -31, "HSE06": -33, "PBEsol": -31}, "[1 0 -1]": {"r²SCAN": -6, "HSE06": -6, "PBEsol": -4}, "[0 1 1], [0 1 -1]": {"r²SCAN": -12, "HSE06": -15, "PBEsol": -14}, "[1 0 1]": {"r²SCAN": -23, "HSE06": -24, "PBEsol": -21}}}, "classical_rates_with_an_assumed_prefactor_of_1e13_per_s": {"at_400_°C": {"log10_of_hops_per_s": {"r²SCAN": 6.1, "HSE06": 5.6, "PBEsol": 5.4}, "factor_at_1_GPa_of_pressure": {"r²SCAN": 0.54, "HSE06": 0.48, "PBEsol": 0.46}, "range_of_the_methods_in_decades": 0.8}}}, "agreement_of_the_methods": "Each of the defect's volumes and slopes has 3 methods. Of the 12 that aren't close to zero, they differ on the sign of 1 (the uniaxial slope for the barrier on [1 1 0]), and their range is a median 21% of the largest size.", "series_in_r²SCAN": {"hydrostatic_pressure": {"volume_change_%": [-1.5, 0.0, 1.5], "pressure_GPa": [1.17, 0.0, -1.1], "lowest_form": {"mean_distance_from_C_to_its_3_nearest_Al_Å": [1.955, 1.961, 1.968]}, "saddle": {"mean_distance_from_C_to_its_2_nearest_Al_Å": [1.88, 1.885, 1.889]}, "barrier_eV": [0.958, 0.916, 0.876]}, "biaxial_strain_on_(0 0 1)_unless_another_is_named": {"strain_%": [-2.0, -1.0, 0.0, 1.0, 2.0], "stress_GPa": [-2.55, -1.23, 0.0, 1.15, 2.24], "volume_change_per_unit_strain": 1.05, "lowest_form": {"plane": ["(0 0 1)", "(0 0 1)", null, "(0 1 0)", "(0 1 0)"], "mean_distance_from_C_to_its_3_nearest_Al_Å": [1.953, 1.958, 1.961, 1.966, 1.971]}, "saddle": {"plane": ["(1 0 0)", "(1 0 0)", null, "(0 0 1)", "(0 0 1)"], "mean_distance_from_C_to_its_2_nearest_Al_Å": [1.888, 1.883, 1.885, 1.89, 1.896]}, "barrier_eV": [1.094, 1.006, 0.916, 0.924, 0.946]}, "uniaxial_stress_along_[1 1 0]_unless_another_is_named": {"strain_%": [-1.0, 0.0, 1.0], "stress_GPa": [-1.2, 0.0, 1.15], "volume_change_per_unit_strain": 0.52, "lowest_form": {"direction": ["[1 1 0]", null, "[1 0 -1]"], "mean_distance_from_C_to_its_3_nearest_Al_Å": [1.959, 1.961, 1.962]}, "saddle": {"direction": ["[1 1 0]", null, "[1 -1 0]"], "mean_distance_from_C_to_its_2_nearest_Al_Å": [1.883, 1.885, 1.888]}, "barrier_eV": [1.015, 0.916, 0.962]}}, "run_times": ["r²SCAN relaxation and search for lower states of the perfect supercell, in the DFT code (256 atoms): 180 s on 32 vCPUs (AMD EPYC).", "r²SCAN relaxation and search for lower states, in the DFT code (257 atoms): 396 s on 32 vCPUs (AMD EPYC 9755).", "r²SCAN relaxations and searches for lower states under strain of the perfect supercell, in the DFT code, 7 runs (256 atoms): 357 to 1,077 s each on 32 vCPUs (AMD EPYC, Intel Xeon).", "r²SCAN relaxations and searches for lower states under strain, in the DFT code (257 atoms): 2,905 s on 32 vCPUs (AMD EPYC 9755).", "r²SCAN saddle search and search for lower states, in the DFT code (257 atoms): 1,937 s on 32 vCPUs (AMD EPYC 9755).", "r²SCAN saddle searches and searches for lower states under strain, in the DFT code (257 atoms): 3,971 s on 32 vCPUs (AMD EPYC 9755).", "HSE06 relaxation and search for lower states of the perfect supercell, in the DFT code (256 atoms): 62 s on one H200.", "HSE06 relaxation and search for lower states, in the DFT code (257 atoms): 75 s on one H100.", "HSE06 saddle search and search for lower states, in the DFT code (257 atoms): 82 s on one H100.", "PBEsol relaxation and search for lower states of the perfect supercell, in the DFT code (256 atoms): 256 s on 16 vCPUs (AMD EPYC).", "PBEsol relaxation and search for lower states, in the DFT code (257 atoms): 555 s on 16 vCPUs (Intel Xeon 6975P-C).", "PBEsol saddle search and search for lower states, in the DFT code (257 atoms): 840 s on 16 vCPUs (AMD EPYC 9755)."]}